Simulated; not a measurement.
{"formula": "Tm", "space_group": "P6_3/mmc", "property": "the elastic constants, and the bulk, shear and Young's moduli", "method": {"name": "small strains, starting from the crystal as relaxed in AM05", "program": "VASP 6.6.1", "run_in": "AM05", "as_run": ["VASP strained the relaxed crystal, in AM05."], "in_general": "The cell is strained slightly along each independent direction, its atoms are relaxed, and the elastic constants are read from the stresses, in the ground state's own method and magnetic order. The moduli are Hill's means for a dense polycrystal at 0 K. They say how a perfect crystal gives at first, and nothing of when it yields or breaks. Our DFT code, VASP or ABINIT gives the forces and stresses, and our own scripts fit the constants to them. Outside our DFT code they also relax the atoms, and they correct VASP's stress for its cutoff.", "caveats": ["Our PAW files hold the 4f electrons of Tm in the core, as those of a trivalent ion, so its 4f moments and levels are left out unless a method treats that shell by name."]}, "notes": ["VASP strained the relaxed crystal, in AM05."], "values": {"bulk_modulus_in_GPa": 47, "shear_modulus_in_GPa": 33, "Young's_modulus_in_GPa": 80}, "structure": {"cell": {"a": 3.508, "c": 5.448}, "sites": [["Tm", "2c", "1/3", "2/3", 0.25]], "relaxed_in": "AM05", "starting_structure": "a measured one from the Crystallography Open Database"}, "notes_on_the_results": {"notes": ["Elastic constants in GPa (atoms relaxed under strains of about 2%, x along a and y in the plane of a and b): C₁₁ = 91.6, C₁₂ = 27.1, C₁₃ = 23.4, C₃₃ = 96.3, C₄₄ = 31.5.", "A polycrystal, by Hill's mean: bulk modulus 47.5 GPa, shear modulus 32.7 GPa, Young's modulus 79.8 GPa, Poisson's ratio 0.22."]}, "run_times": {"this_calculation": ["The learned potential PET-OMat, finite-difference Hessian to precondition DFT's relaxation, 4 runs (2 atoms): 1 to 14 s each on 4 vCPUs (AMD EPYC), summing to 30 s.", "VASP, AM05 relaxation in a fixed cell for the elastic constants, 4 runs (2 atoms, 7,935 k-points): from 13 s (1 step) to 2.5 min (3 steps) on 16 vCPUs (AMD EPYC), summing to 4.8 min.", "Together these used 79 vCPU-minutes."]}}